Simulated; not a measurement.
{"formula": "CrOBr", "space_group": "Pmmn", "property": "magnetocrystalline anisotropy and orbital moments", "method": {"name": "r²SCAN with spin–orbit coupling, in the projected form, by second variation", "program": "dft", "known_error": "On insulators with first-row d³ or high-spin d⁵ ions in our tests, it missed the measured anisotropy by up to 0.35 meV per magnetic atom. On eight of those in the DFT code, second variation missed by up to 0.13 meV, which was half of that crystal's measured value, and gave the wrong sign for one with a tiny anisotropy. r²SCAN has no unique form for spins that can tilt. On 60 random magnets with small cells, in the DFT code but with older PAW data and coarser k-meshes, the spin–orbit part in its multicollinear form, which we trust less, differed from the projected form's by a median of 21%, and had the other sign for 6. In the projected form, second variation came within 10% of self-consistent runs for 56 of the 58 of those that had both."}, "notes": ["These values belong to the calculated collinear order, which may well not be the real one, and another order would have others.", "The anisotropy is for 0 K, and includes the dipolar energy. We haven't tested the orbital moments against measurements.", "The remaining notes are on the crystal's structure and ground state.", "In our tests on oxides, the gap in r²SCAN with a U missed measured ones by 0.5 eV on average, and was about as often too wide as too narrow.", "r²SCAN+U+rVV10 can choose the wrong magnetic order, or give one to a crystal that really has none."], "caution": "Some of these results are doubtful; see the notes after them.", "values": {"anisotropy_constant_MJ_per_m3": 0.069, "anisotropy_energy_meV_per_magnetic_atom": 0.022, "easy_axis": "a", "hard_axis": "c", "direction_is_clear_of_the_known_error": false, "spin_magnetisation_T": 0.67, "orbital_moments_μB": {"spins along a": {"Cr": -0.013}, "spins along b": {"Cr": -0.01}}}, "structure": {"origin_choice": 2, "cell": {"a": 3.29, "b": 3.858, "c": 8.224}, "sites": [["Cr", "2a", 0.25, 0.25, 0.1003], ["O", "2b", 0.25, 0.75, 0.0486], ["Br", "2b", 0.25, 0.75, 0.6755]], "relaxed_in": "r²SCAN+U+rVV10 (U = 1 eV on Cr)", "starting_structure": "a measured one from the Crystallography Open Database"}, "ground_state": {"method": "r²SCAN+U+rVV10", "program": "dft", "energy_above_hull_meV_per_atom": 59, "magnetic_order": "ferromagnetic", "kind_of_order_is_decided_in_this_method": false}, "notes_on_the_results": {"notes": ["Spin–orbit coupling is added to the collinear state by second variation. In r²SCAN the spin moments within atomic spheres are Cr 2.44 μB. This calculation leaves out the U, so its moments and gap differ from the ground state's. Without spin–orbit coupling, and on a rough k-mesh, the gap is about 1.4 eV.", "The easiest direction comes out as a. Spins along b cost 0.0225 meV per magnetic atom more, and along c, the hardest, 0.0793. The barrier between the first two is K = 0.069 MJ/m³, to within about 0.002 from the k-points and their smearing. K is less than semilocal functionals usually miss by in an insulator, so which direction is easier isn't settled.", "In meV per magnetic atom, the energy along b less that along a is made of +0.0207 from spin–orbit coupling in second variation and +0.0017 from the dipolar fields between the atoms (without a sample's shape). Half the change in each element's spin–orbit energy is Cr −0.0423, O +0.0009, Br +0.0606. That splits what two elements cause together equally between them, and would add up to the first part if second order were exact.", "Orbital moments are means over a site's atoms, projected on orthogonalised (Löwdin) atomic orbitals, in second variation, and positive where parallel to the atom's spin.", "The anisotropy field 2|K|/M would be 0.259 T and the hardness 0.44, but no field, magnetic hardness or energy product is given as a value, since K's sign isn't settled.", "The elements' parts nearly cancel, so second variation may be far off a self-consistent result.", "The dipolar part is summed over the spin density of the run without spin–orbit coupling. It leaves out each atom's field on itself, taking an atom to be all the points that lie nearest to it. With touching spheres as the atoms, it would be +0.0045 meV per magnetic atom, in place of +0.0017.", "In its projected form, r²SCAN sees the spin density only along the direction that is being tested, so a tilt of the spins away from that direction has no exchange field.", "The finest k-mesh has 864 points, with a smearing of 0.05 eV. The directions are compared by their free energies at that smearing. The PAW data and the cutoff, of 594 eV, are the defaults of the DFT code.", "The remaining notes are on the crystal's structure and ground state.", "The magnetic order is undecided, since the lowest states are too close to rank with confidence.", "The gap depends on the order: in r²SCAN+U+rVV10 and on the same k-points, another state, with opposed spins and no net moment, has a gap that is 0.16 eV wider."]}, "run_times": {"this_property": ["r²SCAN single point (6 atoms, 108 k-points, spin-polarised): 30 s on 4 vCPUs (Intel Xeon).", "NumPy and SciPy, dipolar sum over the spin density: 5 s on 4 vCPUs (Intel Xeon).", "r²SCAN single point with force-theorem magnetic anisotropy, continued from the converged state (6 atoms, 108 k-points, 864-point k-mesh for the non-self-consistent bands, spin-polarised): 78 s on 4 vCPUs (Intel Xeon).", "Together these used 7.5 vCPU-minutes."]}}